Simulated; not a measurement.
{"formula": "Co3NiSi8", "space_group": "Pm-3m", "property": "core-level binding energy in X-ray photoemission", "of": {"line": "Co 2p3/2"}, "method": {"name": "HSE06 without the valence electrons' spin–orbit coupling, with a core electron lifted to the Fermi level on one atom in a supercell of 48 atoms, and the valence electrons relaxed (ΔSCF)", "program": "dft", "known_error": "In our tests without moments, this calculation in HSE06 put 15 measured lines of elements past Ti too low by 0.4 to 2.8 eV, so only differences between one element's crystals should be set against measurements."}, "notes": ["The energies are the calculation's own, with no measured line to set their scale. In the supercell, the DFT code's search for a lower state of the electrons was off. Satellites, vibrations and surfaces are left out."], "structure": {"cell": {"a": 5.324}, "sites": [["Co", "3c", 0, 0.5, 0.5], ["Ni", "1a", 0, 0, 0], ["Si", "8g", 0.2521, 0.2521, 0.2521]], "relaxed_in": "r²SCAN", "starting_structure": "an ordered model of a disordered alloy, made by putting other elements into a structure from the Materials Project or the Crystallography Open Database and relaxing it with the learned potential PET-OMat"}, "values": {"binding_energy_from_the_fermi_level_eV": 776.6, "counted_from": "the Fermi level"}, "ground_state": {"method": "r²SCAN", "program": "dft", "energy_above_hull_meV_per_atom": 0, "magnetic_order": "none"}, "notes_on_the_results": {"notes": ["The same calculation in plain r²SCAN gives 781.51 eV. Part of that difference is the core's own, and alike in all of the element's crystals."]}, "run_times": {"this_property": ["HSE06 single point (12 atoms, 128 k-points): 34 s on 16 vCPUs (AMD EPYC).", "HSE06 ΔSCF core-level binding energy from a ground state and a spin-polarised core-hole run (48 atoms, 32 k-points): 11 min on 32 vCPUs (AMD EPYC).", "r²SCAN single point (12 atoms, 128 k-points): 8 s on 4 vCPUs (AMD EPYC).", "r²SCAN ΔSCF core-level binding energy from a ground state and a spin-polarised core-hole run (48 atoms, 32 k-points): 70 s on 16 vCPUs (AMD EPYC).", "Together these used 6.5 vCPU-hours."]}}